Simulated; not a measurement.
{"formula": "LaMg9Pd2", "space_group": "I4_1/amd", "property": "orbital make-up of the electronic states", "method": {"name": "r²SCAN, with Löwdin's projections of the states", "program": "our DFT code", "known_error": "In our tests on 61 crystals, our DFT code and VASP agreed within 0.05 eV on a centre and 1 point on a share nine times in ten, but another choice of orbitals often changes a share by 10 to 60% of itself, and typically moves a centre by 0.1 eV, or by 0.3 for an early metal's d and 0.7 for a metal's p."}, "notes": ["Our DFT code projects the states on free atoms' orbitals, made orthogonal by Löwdin's method, and our own script averages over energy, so counts and shares are approximate.", "A shell's centre is the mean energy of the middle 80% of its filled states, over all its element's atoms, and its marks are the means around their 10% and 90% points. Its count includes its share of the bonds, so a formally empty shell has one too.", "Energies are from the Fermi level, and states are counted down to −12 eV, or −17 for La 5d. A shell may have gaps between its marks, so its centre is a mean and needn't be a level. Weight in a distant band can pull a mark far out, and the centre too.", "Densities of states are of both spins, and are converged to about 5%, except beside narrow peaks and in dips. Those at the Fermi level are averaged over about 0.1 eV, so beside a steep edge they take in its tail.", "The d shell of La is wide enough to take in part of the neighbours' states, so its weight in the filled states and at the Fermi level can be too high.", "The f shell of La is empty in the free atom, so its count is mixed in from other states, and its weight in the filled states and at the Fermi level depends much on the projection."], "caution": "Some of these results are doubtful; see the notes after them.", "structure": {"origin_choice": 2, "cell": {"a": 11.716, "c": 7.57}, "sites": [["La", "4a", 0, 0.75, 0.125], ["Mg", "4b", 0, 0.25, 0.375], ["Mg", "32i", 0.1226, 0.0519, 0.1911], ["Pd", "8d", 0, 0, 0.5]], "relaxed_in": "r²SCAN", "starting_structure": "a calculated one from the Alexandria database"}, "values": {"filled_shells": {"La 5d": {"electrons_per_atom": 2.9, "centre_eV": -1.22, "lower_mark_eV": -3.6, "upper_mark_eV": -0.1}, "La 4f": {"electrons_per_atom": 0.1, "centre_eV": -0.83, "lower_mark_eV": -2.8, "upper_mark_eV": -0.1}, "Pd 4d": {"electrons_per_atom": 9.7, "centre_eV": -3.11, "lower_mark_eV": -3.8, "upper_mark_eV": -2.3}}, "states_at_the_fermi_level_per_eV_per_atom": 0.62, "mean_states_per_eV_per_atom_in_ranges_from_the_fermi_level": {"−1.5 to 0 eV": 0.46, "−0.3 to 0 eV": 0.65, "0 to 0.3 eV": 0.56, "0 to 1.5 eV": 0.5}, "shares_at_the_fermi_level_percent": {"La 5d": 24, "Pd 4d": 5, "La 4f": 2, "the rest": 69}, "states_at_the_fermi_level_per_eV_per_atom_of_its_element": {"La 5d": 1.8, "La 4f": 0.14, "Pd 4d": 0.17}}, "ground_state": {"method": "r²SCAN", "program": "our DFT code", "energy_above_hull_meV_per_atom": 27, "magnetic_order": "none"}, "notes_on_the_results": {"notes": ["Within 1.5 eV of the Fermi level the density of states, per eV and atom and averaged over about 0.1 eV, is highest (1.92) at the upper end of that range. Within 1.5 eV of the Fermi level it is lowest (0.30) at −1.10 eV.", "The rest of the states lies in shells that aren't named, such as most elements' outer s, or in no orbital, as between the atoms. At the Fermi level it is so large that the named shells are a poor description. Most metals' empty p shells aren't projected on, so their neighbours' counts and shares take in part of that weight."]}, "run_times": {"this_property": ["Our DFT code, r²SCAN single point with density of states (24 atoms, 6×6×6 k-mesh, 11×11×11 k-mesh for the density of states): 81 s on 16 vCPUs (AMD EPYC)."]}}